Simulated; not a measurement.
{"formula": "Tl2SeO4", "space_group": "Pnma", "property": "electronic permittivity and Born charges", "method": {"name": "HSE06 perturbation theory, with the ions held, on the structure from r²SCAN", "program": "dft", "known_error": "In our tests of HSE06 on 19 crystals without moments, the electronic permittivity was typically 2% from the measured one, and at worst 35% too low."}, "notes": ["The indices and the reflectance, at normal incidence, hold well below the gap and above the vibrations, and the polarisability is by Clausius and Mossotti's relation. A single permittivity is a mean over directions, and the single index and the reflectance follow from the mean electronic permittivity. The principal indices are listed lowest first, and the birefringence is their spread.", "Tensors have x along a and y in the plane of a and b, and a Born tensor is that of the atom at its site's listed position, with a row for each direction of the field. An element's sites are numbered in the structure's order.", "The structure's stability wasn't tested in HSE06.", "The values leave out spin–orbit coupling.", "The remaining notes are on the crystal's structure and ground state.", "The gap in r²SCAN is typically 20 to 30% too narrow, by our tests.", "With spin–orbit coupling a gap in r²SCAN is usually too narrow, so it needn't be nearer the real one than the gap without."], "caution": "The crystal's structure or ground state is in some doubt; see the notes after the results.", "values": {"electronic_permittivity": 3.6, "refractive_index": 1.9, "principal_refractive_indices": [1.88, 1.901, 1.914], "birefringence": 0.035, "reflectance_below_the_gap": 0.096, "electronic_polarisability_Å3_per_formula_unit": 14.7, "electronic_permittivity_tensor": [[3.61, 0, 0], [0, 3.66, 0], [0, 0, 3.53]], "born_charges_e": [{"site": "Tl1", "mean": 1.84, "tensor": [[1.99, 0, 0], [0, 1.66, 0], [0.04, 0, 1.87]]}, {"site": "Tl2", "mean": 1.82, "tensor": [[1.89, 0, -0.16], [0, 1.99, 0], [-0.12, 0, 1.57]]}, {"site": "Se", "mean": 3.48, "tensor": [[3.03, 0, 0.03], [0, 3.92, 0], [0.31, 0, 3.47]]}, {"site": "O1", "mean": -1.84, "tensor": [[-1.33, 0, 0.09], [0, -1.7, 0], [0.1, 0, -2.49]]}, {"site": "O2", "mean": -1.69, "tensor": [[-2.44, 0, -0.13], [0, -1.39, 0], [-0.23, 0, -1.23]]}, {"site": "O3", "mean": -1.8, "tensor": [[-1.57, -0.3, 0.05], [-0.27, -2.24, 0.29], [-0.06, 0.3, -1.6]]}]}, "measured": ["Measured: refractive index 1.959 (orthorhombic, at 589 nm, middle principal value).", "Measured: refractive index 1.964 (at 589 nm, greatest principal value)."], "structure": {"cell": {"a": 8.008, "b": 5.873, "c": 11.26}, "sites": [["Tl", "4c", 0.0156, 0.25, 0.2226], ["Tl", "4c", 0.3251, 0.25, 0.9184], ["Se", "4c", 0.2932, 0.25, 0.5712], ["O", "4c", 0.2541, 0.25, 0.4265], ["O", "4c", 0.4951, 0.25, 0.5986], ["O", "8d", 0.2074, 0.0176, 0.6275]], "relaxed_in": "r²SCAN", "starting_structure": "a calculated one from the Materials Project"}, "ground_state": {"method": "r²SCAN", "program": "dft", "energy_above_hull_meV_per_atom": 0, "magnetic_order": "none"}, "notes_on_the_results": {"notes": ["The remaining notes are on the crystal's structure and ground state.", "The ground state's band edges weren't searched for again with spin–orbit coupling, so its gap with that may be too wide."]}, "run_times": {"this_property": ["HSE06 single point (28 atoms, 8 k-points): 42 s on 16 vCPUs (Intel Xeon).", "HSE06 DFPT permittivity and Born charges with their ground state (28 atoms, 8 k-points, further k-points of its own for the field's response): 4.5 min on 32 vCPUs (Intel Xeon).", "Together these used 2.6 vCPU-hours."]}}